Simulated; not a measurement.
{"formula": "CuBr", "space_group": "F-43m", "property": "the elastic constants, and the bulk, shear and Young's moduli", "method": {"name": "small strains, starting from the crystal as relaxed in LAK", "program": "VASP 6.6.1", "run_in": "LAK", "as_run": ["VASP strained the relaxed crystal, in LAK."], "in_general": "The cell is strained slightly along each independent direction, its atoms are relaxed, and the elastic constants are read from the stresses, in the ground state's own method and magnetic order. The moduli are Hill's means for a dense polycrystal at 0 K. They say how a perfect crystal gives at first, and nothing of when it yields or breaks. Our DFT code, VASP or ABINIT gives the forces and stresses, and our own scripts fit the constants to them. Outside our DFT code they also relax the atoms, and they correct VASP's stress for its cutoff."}, "notes": ["VASP strained the relaxed crystal, in LAK."], "structure": {"cell": {"a": 5.779}, "sites": [["Cu", "4a", 0, 0, 0], ["Br", "4c", 0.25, 0.25, 0.25]], "relaxed_in": "LAK", "starting_structure": "a measured one from the Crystallography Open Database"}, "values": {"bulk_modulus_in_GPa": 45, "shear_modulus_in_GPa": 11, "Young's_modulus_in_GPa": 31}, "notes_on_the_results": {"notes": ["Elastic constants in GPa (atoms relaxed under strains of about 1%): C₁₁ = 54.7, C₁₂ = 40.5, C₄₄ = 15.4.", "A polycrystal, by Hill's mean: bulk modulus 45.2 GPa, shear modulus 11.3 GPa, Young's modulus 31.2 GPa, Poisson's ratio 0.39."]}, "run_times": {"this_calculation": ["The learned potential PET-OMat, finite-difference Hessian to precondition DFT's relaxation, 2 runs (2 atoms): 8 to 9 s each on 4 vCPUs (AMD EPYC).", "VASP, LAK relaxation in a fixed cell for the elastic constants, 2 runs (2 atoms, 1,024 k-points): 1.9 min (3 steps) and 1.9 min (5 steps) on 16 vCPUs (AMD EPYC).", "Together these used 62 vCPU-minutes."]}}